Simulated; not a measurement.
{"formula": "Mg3TeO6", "space_group": "R-3", "property": "Seebeck coefficient against doping and temperature", "of": {"carriers": "holes"}, "method": {"name": "Boltzmann equation at a constant relaxation time, on HSE06's bands with spin–orbit coupling, as our own script fitted them to its levels and r²SCAN's", "program": "The DFT code and BoltzTraP2 26.3.1"}, "notes": ["BoltzTraP2 interpolated the bands from 172 k-points that symmetry leaves distinct, and misses further points near the edges by about 3 meV.", "Each mass is that of one parabolic band with as many holes and the same conductivity or Seebeck coefficient.", "The values without an axis are for grains of all orientations side by side.", "While one sign of carrier conducts, the coefficient depends on how the relaxation time changes with energy, and not on its length. The second set of values has scattering in proportion to the density of states, which in doped crystals missed measurements by more, nearly always falling short, and sometimes had the wrong sign.", "Doping only moves the Fermi level in the static crystal's bands, which is crude at 10²¹ per cm³. Phonon drag and polarons are left out, and whether the crystal can be so doped or so heated isn't calculated.", "The remaining notes are on the crystal's structure and ground state.", "The gap in r²SCAN is typically 20 to 30% too narrow, by our tests."], "caution": "Some of these results are doubtful; see the notes after them.", "values": {"net_doping_per_cm3": [1e+18, 1e+19, 1e+20, 1e+21], "seebeck_coefficient_microvolt_per_K": {"300 K": [774, 576, 378, 183], "600 K": [820, 622, 423, 223], "900 K": [846, 648, 450, 250]}, "seebeck_coefficient_with_scattering_by_density_of_states_microvolt_per_K": {"300 K": [767, 569, 374, 202], "600 K": [832, 634, 436, 236], "900 K": [843, 645, 446, 244]}, "seebeck_coefficient_by_axis_microvolt_per_K": {"a": {"300 K": [778, 580, 382, 188], "600 K": [824, 626, 427, 227], "900 K": [850, 651, 453, 253]}, "c": {"300 K": [766, 568, 370, 174], "600 K": [811, 613, 414, 214], "900 K": [839, 640, 442, 242]}}, "conductivity_over_relaxation_time_1e18_per_ohm_m_s": {"300 K": [0.0048, 0.048, 0.48, 4.5], "600 K": [0.0039, 0.039, 0.39, 3.7], "900 K": [0.0032, 0.032, 0.32, 3.1]}, "conductivity_over_relaxation_time_by_axis_1e18_per_ohm_m_s": {"a": {"300 K": [0.0049, 0.049, 0.49, 4.6], "600 K": [0.0041, 0.041, 0.41, 3.9], "900 K": [0.0034, 0.034, 0.34, 3.3]}, "c": {"300 K": [0.0047, 0.047, 0.46, 4.2], "600 K": [0.0035, 0.035, 0.35, 3.3], "900 K": [0.0028, 0.028, 0.28, 2.7]}}, "fermi_level_below_the_valence_band_top_eV": {"300 K": [-0.18, -0.12, -0.06, 0.01], "600 K": [-0.4, -0.28, -0.16, -0.03], "900 K": [-0.64, -0.46, -0.28, -0.09]}, "conductivity_mass_in_electron_masses": {"300 K": [5.8, 5.8, 5.9, 6.3], "600 K": [7.2, 7.2, 7.3, 7.5], "900 K": [8.7, 8.7, 8.7, 9.1]}, "seebeck_mass_in_electron_masses": {"300 K": [8.8, 8.8, 8.8, 8.3], "600 K": [6.3, 6.3, 6.2, 5.9], "900 K": [5.1, 5.1, 5.1, 4.9]}, "highest_power_factor_over_relaxation_time_1e10_W_per_m_K2_s": {"300 K": 15, "600 K": 19, "900 K": 19}, "doping_at_that_power_factor_per_cm3": {"300 K": 1e+21, "600 K": 1e+21, "900 K": 1e+21}, "seebeck_coefficient_at_that_power_factor_microvolt_per_K": {"300 K": 183, "600 K": 223, "900 K": 250}, "gap_of_these_bands_eV": 5.1}, "structure": {"cell": {"a": 8.6, "c": 10.323}, "sites": [["Mg", "18f", 0.0404, 0.2654, 0.2111], ["Te", "3a", 0, 0, 0], ["Te", "3b", 0, 0, 0.5], ["O", "18f", 0.025, 0.1857, 0.8844], ["O", "18f", 0.0291, 0.2017, 0.4006]], "relaxed_in": "r²SCAN", "starting_structure": "a calculated one from the Materials Project"}, "ground_state": {"method": "r²SCAN", "program": "dft", "energy_above_hull_meV_per_atom": 0, "magnetic_order": "none"}, "notes_on_the_results": {"notes": ["The holes are so heavy that they may hop rather than move in bands, which the calculation assumes.", "The bands are r²SCAN's, corrected by a fit to HSE06's own levels at 36 k-points. Near the edges the fit misses a point that is left out of it by about 4 meV, on average.", "The bands have a gap of 5.10 eV, against a gap of 4.00 eV in r²SCAN with spin–orbit coupling.", "Within 0.3 eV of their top, the valence bands have maxima at the zone-boundary point k = (0.5, 0.5, 0) (3 valleys), at the zone-boundary point k = (0.5, 0.5, 0) (3 valleys, 0.18 eV lower) and at Γ (one valley, 0.24 eV lower). Here k is in the reciprocal axes of the conventional cell. Valleys with a barrier of under 15 meV between them count as one.", "The highest power factor is sought among the dopings of 10¹⁷ to 10²¹ per cm³ that give the coefficient the carriers' own sign, and leave the Fermi level within 0.5 eV of the gap. At 300, 600 and 900 K it is still rising at one of those limits.", "The remaining notes are on the crystal's structure and ground state.", "Learned potentials relaxed some other structures of this formula and put them higher, and DFT didn't calculate them, so one may still be lower."], "on_the_method": {"known_error": "In our only tests with gaps over 1 eV in r²SCAN, on three oxides and TiCoSb, whose gaps reach 2.2 eV, it fell short of all 14 measured coefficients, typically by a third."}}, "run_times": {"this_property": ["r²SCAN+SOC single point with band energies, 6 runs (20 atoms, 54 k-points): from 9 s (bands at 6 k-points) to 30 s (bands at 75 k-points) on 16 vCPUs (AMD EPYC), summing to 1.9 min.", "Gaussian-process model of a hybrid's correction to the bands, 3 runs: 2 s each on 4 vCPUs, summing to 6 s.", "HSE06+SOC single point with band energies, 4 runs (20 atoms, 3×3×3 k-mesh, light settings): from 71 s (bands at 9 k-points) to 79 s (bands at 6 k-points) on 32 vCPUs (AMD EPYC), summing to 5.0 min.", "BoltzTraP2, band interpolation and Boltzmann transport (20 atoms, 14 bands, 172 irreducible k-points): 7 s on 4 vCPUs (AMD EPYC).", "BoltzTraP2, band interpolation and search for valleys (20 atoms, 14 bands, 172 irreducible k-points): 3 s on 4 vCPUs (AMD EPYC).", "Together these used 3.2 vCPU-hours."]}}